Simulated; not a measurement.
{"formula": "Y7In3N2", "space_group": "Cmmm", "property": "optical response and colour of a metal", "method": {"name": "r²SCAN", "program": "dft", "known_error": "In our tests on 21 metals, its reflectance near 633 nm missed the measured one by 4 percentage points in the median, but by 19 to 28 in copper, TiN and AuAl₂, and in an earlier test by 38 in VN."}, "notes": ["The spectrum is that of independent particles, without local fields or spin–orbit coupling. The free electrons' damping isn't calculated, but taken as 0.1 eV. The transitions between bands are smeared by 0.1 eV, and their lifetimes, which would smooth peaks and dips, are left out.", "A reflectance is a flat surface's at normal incidence, and the colour is that of its mirror reflection in daylight. They and ε are means over polarisations. The film is free-standing and has that mean ε, and the sunlight is AM1.5G. The sphere is far smaller than the wavelength, and a value for a range is a mean over photon energy.", "The lowest plasmon is taken as the first energy at which ε₁ rises through zero with an ε₂ under 2, or under 5 if that zero is sharp. The strongest peak of energy loss can lie far higher. Over 8 eV ε₁ often grazes zero, so the plasmon can be many eV wide, and another zero could have counted. Its energy hasn't been tested against measurement."], "structure": {"cell": {"a": 4.84, "b": 24.372, "c": 4.721}, "sites": [["Y", "2a", 0, 0, 0], ["Y", "4i", 0, 0.1992, 0], ["Y", "4i", 0, 0.398, 0], ["Y", "4j", 0, 0.0969, 0.5], ["In", "2c", 0.5, 0, 0.5], ["In", "4j", 0, 0.3065, 0.5], ["N", "4i", 0, 0.099, 0]], "relaxed_in": "r²SCAN", "starting_structure": "a calculated one from the Alexandria database"}, "values": {"unscreened_plasma_energy_of_free_electrons_eV": 2.12, "least_unscreened_plasma_energy_over_polarisations_eV": 1.94, "polarisation_of_plasmon_and_onset": "along c", "lowest_plasmon_eV": 8.41, "interband_onset_eV": null, "reflectance_percent": {"450 nm": 51, "550 nm": 49, "633 nm": 52, "650 nm": 52}, "permittivity_at_633_nm": {"ε1": 4.2, "ε2": 22}, "interband_ε2": {"0.5 eV": 27, "0.75 eV": 14, "1 eV": 14, "1.25 eV": 18, "1.5 eV": 21, "2 eV": 21, "3 eV": 11, "5 eV": 7.4}, "colour_CIELAB": {"L*": 76, "a*": 2, "b*": 0, "C*": 2}, "sunlight_absorbed_by_an_opaque_piece_percent": 51, "daylight_through_a_10_nm_film_percent": 25, "width_of_hyperbolic_range_eV": 0.0, "absorption_of_a_small_sphere_in_water_um2_per_um3": {"400 to 700 nm": 17, "700 to 1350 nm": 4.1}, "mean_interband_ε2_from_800_to_2500_nm": 17}, "ground_state": {"method": "r²SCAN", "program": "dft", "energy_above_hull_meV_per_atom": 39, "magnetic_order": "none"}, "notes_on_the_results": {"notes": ["The free electrons' plasma energy is 2.12 eV (2.0 along a, 1.9 along b and 2.4 along c). The plasmon is given for light polarised along c, where the crystal conducts best. That polarisation's ε₁ first rises through zero at 0.43 eV, but with an ε₂ of 28 that is too damped to count as a plasmon. The lowest zero that is sharp, or has little loss, is the plasmon at 8.41 eV.", "Up to 8 eV, the mean ε₂ of the transitions between bands has a local peak of 24 at 1.7 eV. For light polarised along c, the ε₂ of the transitions between bands is already over 1 at 0.3 eV, the lowest energy that is looked at, so no onset is given. A clear window, in which it stays under 1 just above the plasmon, is looked for only where the plasmon lies under 5 eV.", "At 633 nm, depending on the polarisation, it reflects 52% along a, 56% along b and 47% along c, a contrast of 9 points.", "The absorption of a small sphere of it in water has no strong, clear peak between 0.5 and 5 eV, but rises to 63 μm² per μm³ by 5 eV. The sphere's plasmon needs ε₁ near −3.5 and a small ε₂.", "From 2.02 eV to 2.66 eV, ε₁ is negative for one polarisation and positive for another, and that is the widest of several such stretches. But to count as hyperbolic it has to be larger in size than ε₂ in both, and no such range is 0.05 eV wide. Within that stretch it comes nearest at 2.53 eV, where ε is 3.2 + 18i along a, −0.80 + 14i along b and −3.0 + 17i along c."]}, "run_times": {"this_property": ["r²SCAN single point with independent-particle optics (12 atoms, 243 k-points, 113 empty bands): 28 min on 4 vCPUs (AMD EPYC)."]}}